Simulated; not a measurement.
{"formula": "Ag2MnF6", "space_group": "P-3", "property": "lattice thermal conductivity", "of": {"temperature_K": 300}, "method": {"name": "the phonons' Boltzmann equation with three-phonon, four-phonon and isotope scattering but none by spins, and wave-like tunnelling between branches, on forces from r²SCAN+U", "program": "The DFT code, phono3py 4.13 and FourPhonon 1.3, with our own scripts for the force constants", "known_error": "In our tests near 300 K, some in PBEsol, crystals that were too anharmonic for this method or had imaginary modes came out at 0.3 to 4 times the measured value."}, "notes": ["The crystal is taken as perfectly ordered, and any mixing of its elements on one kind of site, as in a solid solution, would usually lower the conductivity, and greatly if their masses differ widely.", "Wavevectors q are in the reciprocal axes of the conventional cell.", "The remaining notes are on the crystal's structure and ground state.", "In our tests on five chlorides and bromides, the gap in r²SCAN with a U was up to 1.5 eV too narrow. We have tested no fluoride, whose gap may be several eV too narrow.", "r²SCAN+U can choose the wrong magnetic order, or give one to a crystal that really has none."], "caution": "Some of these results are doubtful; see the notes after them.", "structure": {"cell": {"a": 5.402, "c": 4.648}, "sites": [["Ag", "2d", "1/3", "2/3", 0.3966], ["Mn", "1a", 0, 0, 0], ["F", "6g", 0.0691, 0.306, 0.7771]], "relaxed_in": "r²SCAN+U (U = 1.7 eV on Mn)", "starting_structure": "a calculated one, made by putting other elements into a structure from the Materials Project or the Crystallography Open Database and relaxing it with the learned potential PET-OMat"}, "values": {}, "ground_state": {"method": "r²SCAN+U", "program": "dft", "energy_above_hull_meV_per_atom": 0, "magnetic_order": "ferromagnetic", "kind_of_order_is_decided_in_this_method": false}, "notes_on_the_results": {"notes": ["The conductivity isn't settled, since at 300 K the calculated widths of its phonons are on average 10.6% of their frequencies, and we trust this perturbation theory only up to 8%. The fitted force constants give no imaginary phonon.", "The solution itself came to 0.82 W/(m K), as a mean over directions. That and the figures below may be far off, and count as no values. In our tests, crystals that were too anharmonic mostly came out at 0.4 to 0.9 times their measured conductivities, but CuI at 4 times. The force constants were fitted to the forces in 78 randomly displaced supercells, with Born charges found by perturbation theory with PBEsol+U, on the crystal as relaxed in that, with a U of 3.9 eV on Mn.", "By direction, the solution came to 0.75 W/(m K) in the plane of a and b, and 0.96 along c.", "The forces are those of the ferromagnetic state that was calculated, at 0 K. Its spins then have less symmetry than the crystal, so the fit averages the force constants over their domains, and misses the harmonic forces by 3.9%. Heat that the spins carry is left out, and so is their scattering of phonons. That scattering would lower the lattice's part, above all where the spins are disordered. In our test at 300 K, MnF₂, MnO and MnTe, and NiO and Fe₂O₃ with a U, came out at 0.7 to 1.4 times their measured conductivities, but Cr₂O₃ at 3.4 times.", "The heat capacity is 2.71 MJ/(m³ K). In displacements as large as classical thermal motion's, the cubic forces are 21% of the harmonic ones. The strongest bonds set that figure, which says little of a loosely held atom. Over all the modes, most of which carry little heat, the phonons' widths are on average 10.6% of their frequencies. Four-phonon collisions make 31% of the scattering of those that carry the heat.", "Half of the heat is carried by phonons below 39 cm⁻¹, and nine tenths below 291, in a spectrum that reaches 632 and whose widest gap runs from 336 to 461. Half is carried by free paths of over 1.8 nm, in modes that hold 3.2% of the heat capacity. Half is carried by phonons that are faster than 1.5 km/s, and half by those that live longer than 1.1 ps. These medians follow whichever modes still carry the heat, so more scattering can raise them.", "By frequency, in steps of 100 cm⁻¹ from zero, the shares of the heat are 77, 7, 8, 1, 2 and 3%, with 2% above 600. By branch, counted from the lowest at each wavevector, the first 6 carry 31, 22, 15, 3, 2 and 3%, and the other 21 together 24%.", "These are the 8 modes with the largest shares of the heat on this mesh of 1,331 wavevectors, each with its number of equivalent wavevectors, its frequency, speed and lifetime, and their joint share: branch 3 at q = (1/11, 0, 0), ×6, 20 cm⁻¹, 2.7 km/s, 6.1 ps, 2.5%; branch 2 at q = (1/11, 0, 1/11), ×6, 14 cm⁻¹, 2.1 km/s, 6.8 ps, 1.6%; branch 1 at q = (1/11, 0, 1/11), ×6, 12 cm⁻¹, 2.6 km/s, 4.5 ps, 1.6%; branch 2 at q = (1/11, 0, 0), ×6, 13 cm⁻¹, 2.0 km/s, 7.0 ps, 1.6%; branch 1 at q = (0, 1/11, 1/11), ×6, 10 cm⁻¹, 2.6 km/s, 4.2 ps, 1.5%; branch 2 at q = (1/11, 1/11, 0), ×6, 17 cm⁻¹, 1.9 km/s, 7.5 ps, 1.2%; branch 1 at q = (2/11, 0, 1/11), ×6, 18 cm⁻¹, 2.6 km/s, 3.8 ps, 1.1%; branch 2 at q = (0, 1/11, 1/11), ×6, 14 cm⁻¹, 1.7 km/s, 6.9 ps, 1.0%. The modes nearest Γ also stand for the longer waves that the mesh misses, so their shares, and those of the lowest frequencies, depend on the mesh. The four-phonon rates are sampled at random, so the lifetime and share of a mode that is scattered mostly that way can be far off.", "It would be 36% higher without four-phonon scattering, the same with one isotope of each element, and 2% lower by relaxation times, which treat every collision as resisting the flow. Tunnelling between modes gives 40% of it, or 0.33 W/(m K), which is left out of the shares of the heat above. Our own correction for the longest sound waves, which phono3py's mesh samples poorly, gives 3% of the conductivity. In grains of 100 nm, whose walls scatter every phonon, it is 0.80 W/(m K), or 98% as much. That includes 0.33 W/(m K) of tunnelling, which was calculated again with the walls' scattering added to the modes' widths. Of the heat in those grains, tunnelling aside, half is carried below 40 cm⁻¹ and nine tenths below 294, and the lowest three branches carry 67%. With tunnelling, the conductivity within such a grain is 0.74 W/(m K) along a, 0.74 along b and 0.94 along c. Tunnelling isn't calculated again for the mean values without four-phonon scattering and with one isotope of each element, but is held at 0.33 W/(m K).", "By the fitted force constants, the lowest optical mode at Γ is 45 cm⁻¹, moving the atoms mostly along c, with 90% of its kinetic energy on Ag and 10% on F; and the lowest mode of the waves that double the cell, at M, is 14 cm⁻¹, with 56% of its kinetic energy on Ag, 30% on F and 14% on Mn. Under 40 cm⁻¹ the fit can be off by tens of cm⁻¹, and can hide a weak instability. A mode can be low because its atoms are heavy, so these shares needn't show which atom is held most loosely.", "At 300 K its phonons are strongly damped. Heat then also shifts their frequencies, which is left out, and can change the value by a third or more.", "In its harmonic spectrum, by frozen waves, a mode at Γ or on the zone's boundary is too soft, beside the calculation's noise, to be sure of its frequency or that it's real.", "The remaining notes are on the crystal's structure and ground state.", "The crystal's relaxation began in space group C2/m with 9 atoms in the primitive cell, and didn't keep that symmetry, though it ended within 0.03 Å of some that it had lacked."]}, "run_times": {"this_property": ["Drawing of randomly displaced supercells: 3 s on 4 vCPUs (Intel Xeon).", "r²SCAN+U single point, 82 runs (spin-polarised): from 15 s (54 atoms, 12 k-points) to 1.7 min (90 atoms, 18 k-points) on 16 vCPUs (AMD EPYC), summing to 57 min.", "PBEsol+U single point (18 atoms, 50 k-points, spin-polarised): 20 s on 4 vCPUs (AMD EPYC).", "PBEsol+U single point, 2 runs (spin-polarised): 9 s (9 atoms, 336 k-points) and 25 s (18 atoms, 192 k-points) on 16 vCPUs (AMD EPYC).", "PBEsol+U relaxation, 3 runs (18 atoms, spin-polarised): from 18 s (50 k-points, 8 steps) to 38 s (72 k-points, 10 steps) on 16 vCPUs (AMD EPYC), summing to 80 s.", "PBEsol+U single point with band energies, 4 runs (9 atoms, 336 k-points, spin-polarised): from 10 s (bands at 15 k-points) to 20 s (bands at 536 k-points) on 16 vCPUs (AMD EPYC), summing to 64 s.", "PBEsol+U DFPT permittivity and Born charges with their ground state (9 atoms, 216 k-points, further k-points of its own for the field's response, spin-polarised): 66 s on 16 vCPUs (AMD EPYC).", "phono3py and FourPhonon, phonon Boltzmann transport with three-phonon scattering and randomly sampled four-phonon processes, after a fit of force constants to given forces (9 atoms, 1,331 three-phonon q-points): 6.9 min on 16 vCPUs (AMD EPYC).", "Together these used 18 vCPU-hours."]}}